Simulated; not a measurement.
{"material": "amorphous Mg₀.₉Nb₀.₁O₁.₁₅ on 4H-SiC", "family": "amorphous insulators on GaN and silicon carbide", "design": {"channel": "4H-SiC", "host": "Mg", "guest": "Nb", "share": 0.1, "nitrogen": 0}, "what": "one cell of amorphous Mg₀.₉Nb₀.₁O₁.₁₅", "formula": "Mg52Nb6O67", "method": "Quenched from the melt with the learned potential PET-MAD, which also gave the vibrations, and relaxed with its cell in r²SCAN (our DFT code). The gap with vibrations is from one snapshot, so its difference from the gap at rest is noisy. A gap is at Γ. It passes over one filled level for every 20 anions, and up to as many empty ones that are spread over fewer than ten atoms. The optical permittivity is from r²SCAN in VASP.", "check_against_measurements": {"summary": "Barriers for holes were compared with 18 photoemission values from three groups, mostly of simple oxides on GaN. A change of insulator within one group's values was 0.63 eV off, against 1.03 eV for predicting no change, but among the metal oxides alone it was hardly better than predicting no change. Barriers for electrons failed the same check (1.6 eV off, no better than no change), and oxynitrides, the interface's own dipole and the other properties are unchecked.", "properties": {"barrier for holes": {"bar": "missed, with an error in a change of 0.63 eV, where 0.5 was allowed and predicting no change gives 1.03", "least_change_taken_as_resolved": "0.65 eV"}}, "failed": {"barrier for electrons": "an error in a change of 1.63 eV, against a bar of 0.50 and 1.60 for predicting no change"}}, "known_limit": "Against 12 measured cases on GaN and SiC, ten of this method's conduction edges were within about 0.8 eV, as often high as low. MgO's was about 3 eV too low, and that of an oxide of Al and Ti 1.5 eV too high. So a change in the barrier for electrons between insulators was no better than predicting none.", "caveats": ["By our own rule, a cell is partly crystallised if its cations' strongest Bragg peak is over half a perfect crystal's. Glassy ones have 0.15 to 0.4 of it, and some lie between.", "The hybrid's gaps of these glasses can miss those of real films by about 2 eV either way. Silica's is 9.9 eV against a measured 8.9 (Afanas'ev and Stesmans, 2000), and MgO's barriers on GaN are 2.3 eV for holes and 0.1 for electrons, against a measured 1.2 and 2.8 (Supardan and colleagues, 2019)."], "quench_ps": 14.4, "partly_crystallised": false, "density_g_cm3": 3.184, "optical_permittivity_zz": 3.119, "gap_ev": {"r2scan": 3.608, "hse06": 4.582, "dielectric_dependent_pbe0": 5.98, "dielectric_dependent_pbe0_with_vibrations": 5.554}, "cations": {"Mg": {"anions_around": 4.442, "median_bond_angstrom": 2.013}, "Nb": {"anions_around": 5.5, "median_bond_angstrom": 1.945}}, "largest_force_left_ev_angstrom": 0.028, "structure_from_learned_potential": {"lattice_angstrom": [[11.466, 0.0, 0.0], [0.0, 11.466, 0.0], [0.0, 0.0, 11.466]], "sites_fractional": [["Mg", 0.1236, 0.4368, 0.4998], ["O", 0.4531, 0.2197, 0.9109], ["O", 0.7143, 0.3379, 0.9775], ["O", 0.7684, 0.0157, 0.2913], ["Mg", 0.1971, 0.3108, 0.2817], ["Mg", 0.9151, 0.1308, 0.22], ["O", 0.4167, 0.9079, 0.8687], ["Mg", 0.0564, 0.9625, 0.3339], ["Mg", 0.4153, 0.9473, 0.6932], ["Mg", 0.4472, 0.3499, 0.2231], ["Mg", 0.8685, 0.7022, 0.742], ["O", 0.5337, 0.8816, 0.1949], ["O", 0.8078, 0.247, 0.2933], ["O", 0.1799, 0.9757, 0.4453], ["Mg", 0.8033, 0.9518, 0.882], ["Mg", 0.9926, 0.0428, 0.0124], ["Mg", 0.4401, 0.7464, 0.8156], ["O", 0.9989, 0.4463, 0.966], ["Mg", 0.8404, 0.4288, 0.8959], ["Mg", 0.1444, 0.652, 0.7074], ["O", 0.8691, 0.636, 0.5751], ["Mg", 0.0344, 0.3223, 0.0785], ["O", 0.9627, 0.104, 0.3911], ["O", 0.8515, 0.5087, 0.2178], ["O", 0.7417, 0.1093, 0.8387], ["Nb", 0.5059, 0.6006, 0.0726], ["O", 0.297, 0.0845, 0.6135], ["Mg", 0.9053, 0.3829, 0.3411], ["O", 0.1941, 0.2653, 0.4916], ["O", 0.2146, 0.2887, 0.0968], ["Mg", 0.0663, 0.8562, 0.8597], ["O", 0.6657, 0.7242, 0.4383], ["O", 0.3275, 0.423, 0.331], ["Mg", 0.6632, 0.361, 0.4018], ["O", 0.0811, 0.7866, 0.5981], ["O", 0.8931, 0.363, 0.7515], ["O", 0.7704, 0.9533, 0.5145], ["O", 0.0486, 0.0512, 0.6258], ["O", 0.1624, 0.0999, 0.9581], ["Mg", 0.0976, 0.0979, 0.7935], ["Mg", 0.8859, 0.9946, 0.6672], ["O", 0.5486, 0.6272, 0.2236], ["O", 0.0463, 0.3748, 0.2419], ["Mg", 0.7653, 0.1753, 0.994], ["Mg", 0.0261, 0.1979, 0.5264], ["Mg", 0.2559, 0.4526, 0.0569], ["Mg", 0.0294, 0.5486, 0.2247], ["Mg", 0.4562, 0.8612, 0.037], ["Mg", 0.2045, 0.1017, 0.129], ["Mg", 0.543, 0.366, 0.9442], ["O", 0.6699, 0.575, 0.6844], ["O", 0.9223, 0.1943, 0.0599], ["Nb", 0.1948, 0.7415, 0.1184], ["Nb", 0.3072, 0.1194, 0.4436], ["O", 0.6458, 0.0948, 0.0859], ["O", 0.4689, 0.182, 0.2123], ["Mg", 0.0799, 0.3999, 0.8067], ["O", 0.2021, 0.5744, 0.1644], ["O", 0.9585, 0.8222, 0.3519], ["Mg", 0.5748, 0.1425, 0.8033], ["Mg", 0.2704, 0.5882, 0.3296], ["O", 0.8475, 0.9356, 0.0438], ["O", 0.566, 0.4749, 0.502], ["O", 0.6602, 0.5481, 0.0505], ["O", 0.4042, 0.9908, 0.3963], ["Mg", 0.6527, 0.8927, 0.641], ["Mg", 0.556, 0.1712, 0.5704], ["O", 0.5127, 0.4985, 0.8427], ["Mg", 0.7324, 0.6274, 0.1983], ["Mg", 0.3458, 0.4954, 0.7836], ["O", 0.0271, 0.702, 0.8216], ["O", 0.1678, 0.8463, 0.9959], ["O", 0.2392, 0.4312, 0.8931], ["Nb", 0.798, 0.1036, 0.4359], ["Mg", 0.2999, 0.8522, 0.4048], ["O", 0.1924, 0.9401, 0.7742], ["Mg", 0.7388, 0.4025, 0.1373], ["O", 0.9671, 0.9949, 0.8426], ["Mg", 0.0037, 0.7003, 0.4654], ["Mg", 0.7888, 0.847, 0.3736], ["O", 0.6126, 0.3654, 0.2429], ["Mg", 0.2735, 0.9711, 0.9312], ["Mg", 0.4362, 0.0162, 0.2348], ["Nb", 0.7044, 0.5893, 0.527], ["O", 0.0912, 0.4989, 0.6591], ["Mg", 0.4004, 0.71, 0.5832], ["O", 0.1067, 0.5796, 0.3951], ["Mg", 0.4088, 0.3994, 0.4796], ["Mg", 0.9703, 0.6162, 0.9585], ["O", 0.5459, 0.7171, 0.9511], ["Mg", 0.2734, 0.2611, 0.6483], ["O", 0.427, 0.2283, 0.4736], ["Mg", 0.2577, 0.2536, 0.9214], ["O", 0.0452, 0.0138, 0.1742], ["O", 0.0227, 0.6974, 0.1091], ["O", 0.2368, 0.1433, 0.2953], ["O", 0.9777, 0.3554, 0.4921], ["Mg", 0.7001, 0.9368, 0.149], ["O", 0.521, 0.7901, 0.671], ["O", 0.3589, 0.7117, 0.0721], ["Mg", 0.5298, 0.7602, 0.3235], ["O", 0.3128, 0.856, 0.5815], ["O", 0.3172, 0.654, 0.7291], ["O", 0.8466, 0.1528, 0.591], ["O", 0.4319, 0.4494, 0.0744], ["Mg", 0.783, 0.2383, 0.7242], ["O", 0.3567, 0.0094, 0.0816], ["O", 0.7641, 0.786, 0.2139], ["O", 0.1614, 0.2503, 0.7713], ["Mg", 0.5528, 0.4318, 0.6814], ["O", 0.6533, 0.1894, 0.4351], ["O", 0.3836, 0.7016, 0.4081], ["Mg", 0.9228, 0.8333, 0.1669], ["O", 0.8203, 0.6002, 0.8742], ["Mg", 0.9214, 0.4578, 0.6128], ["O", 0.212, 0.8166, 0.2572], ["O", 0.5555, 0.0367, 0.6696], ["Mg", 0.6531, 0.6046, 0.8636], ["Nb", 0.1644, 0.9275, 0.6099], ["Mg", 0.641, 0.187, 0.2412], ["Mg", 0.4804, 0.1312, 0.0508], ["O", 0.3776, 0.3995, 0.6462], ["O", 0.6167, 0.2757, 0.6953], ["O", 0.7847, 0.4654, 0.4561], ["O", 0.7933, 0.8594, 0.7379]]}, "structure_after_r2scan": {"lattice_angstrom": [[11.587, -0.111, -0.221], [-0.111, 11.348, 0.089], [-0.221, 0.089, 11.482]], "sites_fractional": [["Mg", 0.1227, 0.4355, 0.5032], ["O", 0.4547, 0.2207, 0.9072], ["O", 0.7156, 0.3381, 0.9802], ["O", 0.7389, 0.0087, 0.3051], ["Mg", 0.1976, 0.3158, 0.2806], ["Mg", 0.9508, 0.1762, 0.2239], ["O", 0.4143, 0.9121, 0.8697], ["Mg", 0.0485, 0.9697, 0.333], ["Mg", 0.4194, 0.9498, 0.6922], ["Mg", 0.4467, 0.3466, 0.2216], ["Mg", 0.8626, 0.6972, 0.7424], ["O", 0.5293, 0.8762, 0.1976], ["O", 0.8074, 0.2476, 0.2781], ["O", 0.1792, 0.9785, 0.4419], ["Mg", 0.8052, 0.9521, 0.8835], ["Mg", 0.9923, 0.0441, 0.0192], ["Mg", 0.4381, 0.7499, 0.8186], ["O", 0.0047, 0.4499, 0.9615], ["Mg", 0.8418, 0.426, 0.8959], ["Mg", 0.1434, 0.655, 0.709], ["O", 0.8694, 0.637, 0.5738], ["Mg", 0.0434, 0.3223, 0.0661], ["O", 0.9587, 0.1069, 0.3897], ["O", 0.8545, 0.5089, 0.2204], ["O", 0.7419, 0.1098, 0.8416], ["Nb", 0.5052, 0.6004, 0.0771], ["O", 0.2988, 0.0851, 0.6156], ["Mg", 0.8981, 0.3855, 0.3448], ["O", 0.1952, 0.2668, 0.488], ["O", 0.2165, 0.2945, 0.0957], ["Mg", 0.0621, 0.8572, 0.8594], ["O", 0.6617, 0.7263, 0.4429], ["O", 0.3308, 0.4253, 0.3263], ["Mg", 0.6535, 0.3656, 0.4037], ["O", 0.0863, 0.7843, 0.5909], ["O", 0.8933, 0.3657, 0.7509], ["O", 0.7785, 0.9491, 0.519], ["O", 0.0488, 0.048, 0.6236], ["O", 0.1673, 0.1041, 0.9553], ["Mg", 0.0957, 0.0978, 0.7931], ["Mg", 0.8865, 0.9895, 0.6644], ["O", 0.5455, 0.6222, 0.2303], ["O", 0.0359, 0.3512, 0.2384], ["Mg", 0.7659, 0.1731, 0.9976], ["Mg", 0.0268, 0.1965, 0.5281], ["Mg", 0.2588, 0.4577, 0.0508], ["Mg", 0.0285, 0.5397, 0.2198], ["Mg", 0.4518, 0.8598, 0.0396], ["Mg", 0.2122, 0.1072, 0.1274], ["Mg", 0.5454, 0.3682, 0.9489], ["O", 0.6745, 0.5779, 0.6872], ["O", 0.9261, 0.1993, 0.0509], ["Nb", 0.1934, 0.7378, 0.1168], ["Nb", 0.31, 0.1203, 0.4429], ["O", 0.6453, 0.0896, 0.0829], ["O", 0.4743, 0.1789, 0.2074], ["Mg", 0.0792, 0.4021, 0.802], ["O", 0.1955, 0.5668, 0.1617], ["O", 0.9557, 0.8236, 0.3478], ["Mg", 0.5774, 0.1452, 0.8026], ["Mg", 0.2687, 0.5889, 0.3283], ["O", 0.8496, 0.9316, 0.0487], ["O", 0.5654, 0.4762, 0.5035], ["O", 0.6552, 0.5476, 0.0551], ["O", 0.4035, 0.9917, 0.3988], ["Mg", 0.6533, 0.8921, 0.6427], ["Mg", 0.5639, 0.172, 0.5668], ["O", 0.5152, 0.4983, 0.84], ["Mg", 0.7263, 0.6179, 0.2062], ["Mg", 0.3482, 0.4954, 0.7812], ["O", 0.0251, 0.7011, 0.8183], ["O", 0.1634, 0.8486, 0.998], ["O", 0.2404, 0.4328, 0.8879], ["Nb", 0.7978, 0.102, 0.4325], ["Mg", 0.2976, 0.8524, 0.4076], ["O", 0.1879, 0.9373, 0.7747], ["Mg", 0.7445, 0.3925, 0.1432], ["O", 0.9665, 0.9964, 0.8447], ["Mg", 0.0051, 0.6976, 0.4606], ["Mg", 0.7851, 0.8445, 0.3765], ["O", 0.6124, 0.3689, 0.2418], ["Mg", 0.2722, 0.9721, 0.9301], ["Mg", 0.4388, 0.0128, 0.2373], ["Nb", 0.7041, 0.5897, 0.5306], ["O", 0.0893, 0.5022, 0.6555], ["Mg", 0.3985, 0.7101, 0.5878], ["O", 0.1048, 0.5733, 0.3893], ["Mg", 0.4081, 0.4022, 0.4788], ["Mg", 0.9708, 0.6176, 0.9571], ["O", 0.5426, 0.7201, 0.957], ["Mg", 0.2736, 0.26, 0.6479], ["O", 0.4316, 0.2308, 0.4737], ["Mg", 0.2589, 0.2565, 0.9172], ["O", 0.0581, 0.0398, 0.1796], ["O", 0.0212, 0.6945, 0.109], ["O", 0.2497, 0.1527, 0.2932], ["O", 0.9768, 0.354, 0.4919], ["Mg", 0.6971, 0.9328, 0.1515], ["O", 0.5201, 0.7911, 0.677], ["O", 0.3529, 0.7053, 0.0698], ["Mg", 0.525, 0.756, 0.3274], ["O", 0.3124, 0.8568, 0.5836], ["O", 0.3154, 0.6557, 0.7315], ["O", 0.8471, 0.1507, 0.5915], ["O", 0.4309, 0.4478, 0.0714], ["Mg", 0.7857, 0.2349, 0.7222], ["O", 0.3559, 0.0069, 0.0826], ["O", 0.758, 0.7793, 0.217], ["O", 0.1584, 0.2522, 0.7631], ["Mg", 0.553, 0.4323, 0.6833], ["O", 0.66, 0.1944, 0.4344], ["O", 0.3811, 0.7004, 0.4136], ["Mg", 0.9133, 0.8164, 0.1684], ["O", 0.8179, 0.5996, 0.8808], ["Mg", 0.9207, 0.4568, 0.6083], ["O", 0.2167, 0.8056, 0.2574], ["O", 0.5598, 0.0372, 0.668], ["Mg", 0.6522, 0.6081, 0.8709], ["Nb", 0.1666, 0.9288, 0.609], ["Mg", 0.6439, 0.1823, 0.2396], ["Mg", 0.4822, 0.1262, 0.0469], ["O", 0.376, 0.4026, 0.6433], ["O", 0.6209, 0.2777, 0.6924], ["O", 0.7809, 0.465, 0.4573], ["O", 0.7927, 0.8558, 0.7424]]}, "run_times": ["r²SCAN and HSE06 on the channel's crystal in our DFT code (8 atoms): 8 s on 16 vCPUs (Intel Xeon).", "melt, quench and vibrations of the glass with PET-MAD, 6 runs (125 atoms): 2,268 to 2,381 s each on 4 vCPUs (AMD EPYC).", "r²SCAN relaxation of the glass in our DFT code, 6 runs (125 atoms): 158 to 848 s each on 16 vCPUs (Intel Xeon).", "levels of the glass in our DFT code, once with HSE06 and twice with dielectric-dependent PBE0, 6 runs (125 atoms): 310 to 612 s each on 16 vCPUs (AMD EPYC, Intel Xeon).", "melt and quench of the insulator on the channel with PET-MAD, 10 runs (301 atoms): 1,219 to 1,880 s each on 16 vCPUs (AMD EPYC).", "r²SCAN relaxation of the stack in our DFT code, 10 runs (397 atoms): 190 to 647 s each on 16 vCPUs (Intel Xeon)."]}